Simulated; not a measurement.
{"formula": "SrAg3Au9", "space_group": "C2/m", "property": "plasma frequency and Fermi velocity", "method": {"name": "r²SCAN", "program": "The DFT code and BoltzTraP2 26.3.1", "known_error": "In our tests on 28 metals, its plasma frequencies missed the measured ones by 13% in the median and were mostly too high, most of all in the magnets Fe and FeSn, at 1.7 and 2.6 times the measured."}, "notes": ["BoltzTraP2 interpolated the bands from 15014 irreducible k-points. The sums over the Fermi surface are at 300 K, without spin–orbit coupling. The plasma frequency is Drude's, unscreened. All electrons are taken to have one mean free path λ, which isn't calculated. Correlations that make electrons heavier are left out."], "structure": {"cell": {"a": 5.639, "b": 13.335, "c": 7.243, "beta": 112.8}, "sites": [["Sr", "2a", 0, 0, 0], ["Ag", "2c", 0, 0, 0.5], ["Ag", "4e", 0.25, 0.25, 0], ["Au", "2d", 0, 0.5, 0.5], ["Au", "8j", 0.1082, 0.3908, 0.2172], ["Au", "8j", 0.1694, 0.175, 0.3475]], "relaxed_in": "r²SCAN", "starting_structure": "a calculated one from the Alexandria database"}, "values": {"plasma_frequency_eV": 5.13, "rms_fermi_velocity_1e5_m_per_s": 9.29, "resistivity_times_mean_free_path_1e-16_ohm_m2": 18.1, "lowest_plasma_frequency_eV": 4.81, "highest_plasma_frequency_eV": 5.3, "resistivity_times_mean_free_path_along_best_axis_1e-16_ohm_m2": 17.0, "resistivity_times_mean_free_path_along_worst_axis_1e-16_ohm_m2": 20.1}, "ground_state": {"method": "r²SCAN", "program": "dft", "energy_above_hull_meV_per_atom": 54, "magnetic_order": "none"}, "notes_on_the_results": {"notes": ["The plasma frequency is 5.30 eV along b, 5.28 at 4° from [101] and 4.81 at 12° from [10−1], with a root mean square of 5.13. On their own k-mesh, these sums have 0.23 states per eV and atom at the Fermi level.", "The resistivity times λ is 17.0 × 10⁻¹⁶ Ω m² at 11° from [101], 17.5 along b and 20.1 at 5° from [10−1], with a harmonic mean of 18.1."]}, "run_times": {"this_property": ["r²SCAN single point with band energies, 41 runs (13 atoms, 240 k-points): from 25 s (bands at 682 k-points) to 1.9 min (bands at 683 k-points) on 16 vCPUs, summing to 40 min.", "BoltzTraP2, band interpolation and Boltzmann transport, 4 runs (13 atoms): from 10 s (6 bands, 114 irreducible k-points) to 21 s (5 bands, 1,845 irreducible k-points) on 4 vCPUs (Intel Xeon), summing to 59 s.", "BoltzTraP2, band interpolation and Boltzmann transport, 2 runs (13 atoms, 6 bands): 74 s (5,392 irreducible k-points) and 15 min (15,014 irreducible k-points) on 32 vCPUs.", "Together these used 19 vCPU-hours."]}}